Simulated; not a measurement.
{"formula": "Mg3CrBr8", "space_group": "C2/m", "property": "band gap", "method": {"name": "HSE06, without phonons or spin–orbit coupling", "program": "dft", "known_error": "In our tests on 44 magnetic insulators of 3d metals, HSE06 missed the measured gap, mostly an edge of absorption, by 0.7 eV on average, and was usually too wide."}, "notes": ["Whether the gap is direct is judged in the zone of the magnetic cell, which is twice as large as the crystal's primitive cell and folds its bands.", "Excitations within a partly filled d shell can absorb light far below this gap.", "The remaining notes are on the crystal's structure and ground state.", "r²SCAN+U+rVV10 can choose the wrong magnetic order, or give one to a crystal that really has none."], "caution": "The crystal's structure or ground state is in some doubt; see the notes after the results.", "values": {"band_gap_eV": 2.59, "gap_type": "indirect", "least_direct_gap_eV": 2.62, "sizes_of_the_largest_moments_within_atomic_spheres_μB": {"Cr": 3.57}}, "structure": {"cell": {"a": 13.134, "b": 7.727, "c": 7.71, "beta": 125.71}, "sites": [["Mg", "2a", 0, 0, 0], ["Mg", "4e", 0.25, 0.25, 0], ["Cr", "2b", 0, 0.5, 0], ["Br", "4i", 0.2499, 0, 0.2395], ["Br", "4i", 0.2606, 0, 0.7653], ["Br", "8j", 0.0028, 0.2445, 0.7582]], "relaxed_in": "r²SCAN+U+rVV10 (U = 1 eV on Cr)", "starting_structure": "a calculated one from the Alexandria database"}, "ground_state": {"method": "r²SCAN+U+rVV10", "program": "dft", "energy_above_hull_meV_per_atom": 10, "band_gap_eV": 1.1, "magnetic_order": "antiferromagnetic", "kind_of_order_is_decided_in_this_method": false}, "notes_on_the_results": {"notes": ["The remaining notes are on the crystal's structure and ground state.", "The magnetic order is undecided, since the lowest states are too close to rank with confidence.", "The gap depends on the order: in r²SCAN+U+rVV10 and on the same k-points, another state, with a net moment of 4.0 μB per formula unit, has a gap that is 0.42 eV narrower."]}, "run_times": {"this_property": ["HSE06 single point with band energies (24 atoms, 12 k-points, bands at 7 k-points, spin-polarised): 78 s on 32 vCPUs (Intel Xeon)."]}}